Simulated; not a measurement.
{"formula": "Hf2Au", "space_group": "I4/mmm", "property": "optical response and colour of a metal", "method": {"name": "r²SCAN", "program": "dft", "known_error": "In our tests on 21 metals, its reflectance near 633 nm missed the measured one by 4 percentage points in the median, but by 19 to 28 in copper, TiN and AuAl₂, and in an earlier test by 38 in VN."}, "notes": ["The spectrum is that of independent particles, without local fields or spin–orbit coupling. The free electrons' damping isn't calculated, but taken as 0.1 eV. The transitions between bands are smeared by 0.1 eV, and their lifetimes, which would smooth peaks and dips, are left out.", "A reflectance is a flat surface's at normal incidence, and the colour is that of its mirror reflection in daylight. They and ε are means over polarisations. The film is free-standing and has that mean ε, and the sunlight is AM1.5G. The sphere is far smaller than the wavelength, and a value for a range is a mean over photon energy. The dip is the lowest clear local minimum from 390 to 750 nm, and its place is only rough.", "r²SCAN puts the filled d bands of Au too high, so any transitions from them begin too low, in a true metal by some tenths of an eV.", "The lowest plasmon is taken as the first energy at which ε₁ rises through zero with an ε₂ under 2, or under 5 if that zero is sharp. The strongest peak of energy loss can lie far higher. Over 8 eV ε₁ often grazes zero, so the plasmon can be many eV wide, and another zero could have counted. Its energy hasn't been tested against measurement."], "structure": {"cell": {"a": 3.228, "c": 11.683}, "sites": [["Hf", "4e", 0, 0, 0.338], ["Au", "2a", 0, 0, 0]], "relaxed_in": "r²SCAN", "starting_structure": "a measured one from the Crystallography Open Database"}, "values": {"unscreened_plasma_energy_of_free_electrons_eV": 3.8, "least_unscreened_plasma_energy_over_polarisations_eV": 3.21, "polarisation_of_plasmon_and_onset": "across c", "lowest_plasmon_eV": 13.66, "interband_onset_eV": null, "reflectance_percent": {"450 nm": 48, "550 nm": 51, "633 nm": 53, "650 nm": 53}, "permittivity_at_633_nm": {"ε1": 3.5, "ε2": 20}, "dip_in_reflectance": {"wavelength_nm": 490, "reflectance_percent": 48}, "interband_ε2": {"0.5 eV": 33, "0.75 eV": 39, "1 eV": 35, "1.25 eV": 25, "1.5 eV": 24, "2 eV": 20, "3 eV": 20, "5 eV": 6.8}, "colour_CIELAB": {"L*": 77, "a*": 1, "b*": 2, "C*": 3}, "sunlight_absorbed_by_an_opaque_piece_percent": 45, "daylight_through_a_10_nm_film_percent": 23, "width_of_hyperbolic_range_eV": 0.0, "absorption_of_a_small_sphere_in_water_um2_per_um3": {"400 to 700 nm": 13, "700 to 1350 nm": 5.0}, "mean_interband_ε2_from_800_to_2500_nm": 31}, "ground_state": {"method": "r²SCAN", "program": "dft", "energy_above_hull_meV_per_atom": 0, "magnetic_order": "none"}, "notes_on_the_results": {"notes": ["The free electrons' plasma energy is 3.80 eV (4.1 across c and 3.2 along c). The plasmon is given for light polarised across c, where the crystal conducts best. That polarisation's ε₁ first rises through zero at 0.61 eV, but with an ε₂ of 25 that is too damped to count as a plasmon. The lowest zero that is sharp, or has little loss, is the plasmon at 13.66 eV.", "Up to 8 eV, the mean ε₂ of the transitions between bands has local peaks of 40 at 0.8 eV and 9.6 at 5.7 eV. For light polarised across c, the ε₂ of the transitions between bands is already over 1 at 0.3 eV, the lowest energy that is looked at, so no onset is given. A clear window, in which it stays under 1 just above the plasmon, is looked for only where the plasmon lies under 5 eV.", "At 633 nm, by axis, ε is 7.7 + 21i across c and −5.1 + 18i along c. Depending on the polarisation, it reflects 50% across c and 58% along c, a contrast of 8 points.", "Between 0.5 and 5 eV, a small sphere of it in water absorbs with its most prominent peak at 4.08 eV, where its cross-section for each volume is 56 μm² per μm³ and ε is −0.64 + 5.4i for the polarisation that absorbs most. The sphere's plasmon needs ε₁ near −3.5 and a small ε₂.", "From 0.85 eV to 2.25 eV, ε₁ is negative for one polarisation and positive for another, and that is the widest of several such stretches. But to count as hyperbolic it has to be larger in size than ε₂ in both, and no such range is 0.05 eV wide. Within that stretch it comes nearest at 1.96 eV, where ε is 7.7 + 21i across c and −5.1 + 17i along c."]}, "run_times": {"this_property": ["r²SCAN single point with independent-particle optics (3 atoms, 1,125 k-points, 29 empty bands): 3.5 min on 4 vCPUs (AMD EPYC)."]}}